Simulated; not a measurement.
{"formula": "Sc2SbTe", "space_group": "P4/mmm", "property": "optical response and colour of a metal", "method": {"name": "r²SCAN+rVV10", "program": "dft", "known_error": "In our tests on 21 metals, its reflectance near 633 nm missed the measured one by 4 percentage points in the median, but by 19 to 28 in copper, TiN and AuAl₂, and in an earlier test by 38 in VN."}, "notes": ["The spectrum is that of independent particles, without local fields or spin–orbit coupling. The free electrons' damping isn't calculated, but taken as 0.1 eV. The transitions between bands are smeared by 0.1 eV, and their lifetimes, which would smooth peaks and dips, are left out.", "A reflectance is a flat surface's at normal incidence, and the colour is that of its mirror reflection in daylight. They and ε are means over polarisations. The film is free-standing and has that mean ε, and the sunlight is AM1.5G. The sphere is far smaller than the wavelength, and a value for a range is a mean over photon energy.", "The lowest plasmon is taken as the first energy at which ε₁ rises through zero with an ε₂ under 2, or under 5 if that zero is sharp. The strongest peak of energy loss can lie far higher. Over 8 eV ε₁ often grazes zero, so the plasmon can be many eV wide, and another zero could have counted. Its energy hasn't been tested against measurement."], "caution": "The crystal's structure or ground state is in some doubt; see the notes after the results.", "structure": {"cell": {"a": 4.141, "c": 5.853}, "sites": [["Sc", "1a", 0, 0, 0], ["Sc", "1d", 0.5, 0.5, 0.5], ["Sb", "1b", 0, 0, 0.5], ["Te", "1c", 0.5, 0.5, 0]], "relaxed_in": "r²SCAN+rVV10", "starting_structure": "a calculated one from the Alexandria database"}, "values": {"unscreened_plasma_energy_of_free_electrons_eV": 4.18, "polarisation_of_plasmon_and_onset": "none, as they are those of the mean ε", "lowest_plasmon_eV": 16.25, "interband_onset_eV": null, "reflectance_percent": {"450 nm": 36, "550 nm": 34, "633 nm": 34, "650 nm": 34}, "permittivity_at_633_nm": {"ε1": 5.6, "ε2": 9.0}, "interband_ε2": {"0.5 eV": 6.1, "0.75 eV": 6.8, "1 eV": 6.6, "1.25 eV": 7.0, "1.5 eV": 7.9, "2 eV": 8.7, "3 eV": 10, "5 eV": 6.8}, "colour_CIELAB": {"L*": 65, "a*": 0, "b*": -2, "C*": 2}, "sunlight_absorbed_by_an_opaque_piece_percent": 59, "daylight_through_a_10_nm_film_percent": 43, "width_of_hyperbolic_range_eV": 0.0, "absorption_of_a_small_sphere_in_water_um2_per_um3": {"400 to 700 nm": 14, "700 to 1350 nm": 11}, "mean_interband_ε2_from_800_to_2500_nm": 7.0}, "ground_state": {"method": "r²SCAN+rVV10", "program": "dft", "energy_above_hull_meV_per_atom": 40, "magnetic_order": "none"}, "notes_on_the_results": {"notes": ["The mean ε₁ first rises through zero at 1.16 eV, but with an ε₂ of 7.6 that is too damped to count as a plasmon. The lowest zero that is sharp, or has little loss, is the plasmon at 16.25 eV.", "Up to 8 eV, the mean ε₂ of the transitions between bands has local peaks of 12 at 4.0 eV and 7.8 at 6.2 eV. It is already over 1 at 0.3 eV, the lowest energy that is looked at, so no onset is given. A clear window, in which it stays under 1 just above the plasmon, is looked for only where the plasmon lies under 5 eV.", "At 633 nm, depending on the polarisation, it reflects 35% across c and 32% along c, a contrast of 4 points by the unrounded values.", "Between 0.5 and 5 eV, a small sphere of it in water absorbs with its most prominent peak at 1.08 eV, where its cross-section for each volume is 14 μm² per μm³ and ε is −1.1 + 6.6i for the polarisation that absorbs most. By 5 eV that cross-section has risen further, to 62. The sphere's plasmon needs ε₁ near −3.5 and a small ε₂.", "From 4.31 eV to 4.50 eV, ε₁ is negative for one polarisation and positive for another, and that is the widest of several such stretches. But to count as hyperbolic it has to be larger in size than ε₂ in both, and no such range is 0.05 eV wide. Within that stretch it comes nearest at 4.40 eV, where ε is 0.28 + 9.6i across c and −0.62 + 11i along c.", "The remaining notes are on the crystal's structure and ground state.", "The crystal lies 40 meV per atom above another structure of this formula, one built by analogy with a form of Sc₂CTe, in space group P6_3/mmc."]}, "run_times": {"this_property": ["r²SCAN+rVV10 single point with independent-particle optics (4 atoms, 576 k-points, 67 bands, k·p interpolation between the k-points): 40 s on 4 vCPUs (AMD EPYC)."]}}